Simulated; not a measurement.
{"formula": "Na3Al(HPO4)(PO4)(OH)", "space_group": "C2/m", "property": "Seebeck coefficient against doping and temperature", "of": {"carriers": "electrons"}, "method": {"name": "Boltzmann equation at a constant relaxation time, on HSE06's bands with spin–orbit coupling, as our own script fitted them to its levels and r²SCAN's", "program": "The DFT code and BoltzTraP2 26.3.1", "known_error": "In our only tests with gaps over 1 eV in r²SCAN, on three oxides and TiCoSb, whose gaps reach 2.2 eV, it fell short of all 14 measured coefficients, typically by a third."}, "notes": ["BoltzTraP2 interpolated the bands from 93 k-points that symmetry leaves distinct, and misses further points near the edges by about 1 meV.", "Each mass is that of one parabolic band with as many electrons and the same conductivity or Seebeck coefficient.", "The values without an axis are for grains of all orientations side by side. In so low a symmetry the axes are the conductivity's principal ones, which are found anew at each doping and temperature.", "While one sign of carrier conducts, the coefficient depends on how the relaxation time changes with energy, and not on its length. The second set of values has scattering in proportion to the density of states, which in doped crystals missed measurements by more, nearly always falling short, and sometimes had the wrong sign.", "The highest power factor is sought among the dopings of 10¹⁷ to 10²¹ per cm³ that give the coefficient the carriers' own sign, and leave the Fermi level within 0.5 eV of the gap.", "Doping only moves the Fermi level in the static crystal's bands, which is crude at 10²¹ per cm³. Phonon drag and polarons are left out, and whether the crystal can be so doped or so heated isn't calculated.", "The remaining notes are on the crystal's structure and ground state.", "The gap in r²SCAN is typically 20 to 30% too narrow, by our tests."], "caution": "Some of these results are doubtful; see the notes after them.", "values": {"net_doping_per_cm3": [1e+18, 1e+19, 1e+20, 1e+21], "seebeck_coefficient_microvolt_per_K": {"300 K": [-410, -218, -71, null], "600 K": [-500, -304, -128, null], "900 K": [-553, -356, -171, null]}, "seebeck_coefficient_with_scattering_by_density_of_states_microvolt_per_K": {"300 K": [-361, -176, -47, null], "600 K": [-452, -258, -91, null], "900 K": [-504, -307, -128, null]}, "seebeck_coefficient_by_axis_microvolt_per_K": {"best conducting": {"300 K": [-410, -219, -71, null], "600 K": [-500, -304, -128, null], "900 K": [-553, -356, -172, null]}, "second": {"300 K": [-410, -218, -71, null], "600 K": [-499, -304, -128, null], "900 K": [-553, -356, -171, null]}, "third": {"300 K": [-410, -218, -71, null], "600 K": [-499, -303, -127, null], "900 K": [-552, -355, -170, null]}}, "conductivity_over_relaxation_time_1e18_per_ohm_m_s": {"300 K": [0.053, 0.53, 5.2, null], "600 K": [0.052, 0.52, 5.1, null], "900 K": [0.051, 0.51, 5.0, null]}, "conductivity_over_relaxation_time_by_axis_1e18_per_ohm_m_s": {"best conducting": {"300 K": [0.057, 0.56, 5.5, null], "600 K": [0.056, 0.55, 5.4, null], "900 K": [0.054, 0.54, 5.3, null]}, "second": {"300 K": [0.052, 0.52, 5.0, null], "600 K": [0.051, 0.5, 4.9, null], "900 K": [0.049, 0.49, 4.8, null]}, "third": {"300 K": [0.052, 0.52, 5.0, null], "600 K": [0.051, 0.5, 4.9, null], "900 K": [0.049, 0.49, 4.8, null]}}, "fermi_level_above_the_conduction_band_bottom_eV": {"300 K": [-0.06, 0.01, 0.14, null], "600 K": [-0.17, -0.04, 0.13, null], "900 K": [-0.3, -0.12, 0.1, null]}, "conductivity_mass_in_electron_masses": {"300 K": [0.53, 0.53, 0.55, null], "600 K": [0.54, 0.54, 0.55, null], "900 K": [0.55, 0.55, 0.57, null]}, "seebeck_mass_in_electron_masses": {"300 K": [0.52, 0.52, 0.53, null], "600 K": [0.52, 0.52, 0.53, null], "900 K": [0.53, 0.53, 0.53, null]}, "highest_power_factor_over_relaxation_time_1e10_W_per_m_K2_s": {"300 K": 3.0, "600 K": 8.3, "900 K": 15}, "doping_at_that_power_factor_per_cm3": {"300 K": 3e+19, "600 K": 9e+19, "900 K": 2e+20}, "seebeck_coefficient_at_that_power_factor_microvolt_per_K": {"300 K": -130, "600 K": -135, "900 K": -132}, "gap_of_these_bands_eV": 6.48}, "structure": {"cell": {"a": 15.23, "b": 7.046, "c": 7.018, "beta": 96.65}, "sites": [["Na", "4e", 0.25, 0.25, 0], ["Na", "4h", 0, 0.2349, 0.5], ["Na", "4i", 0.3874, 0, 0.7866], ["Al", "4f", 0.25, 0.25, 0.5], ["H", "4i", 0.0612, 0, 0.8971], ["H", "4i", 0.1916, 0, 0.6789], ["P", "4i", 0.1201, 0, 0.207], ["P", "4i", 0.3782, 0, 0.2752], ["O", "4i", 0.0264, 0, 0.2604], ["O", "4i", 0.1197, 0, 0.9791], ["O", "4i", 0.2414, 0, 0.6059], ["O", "4i", 0.3338, 0, 0.0697], ["O", "4i", 0.4781, 0, 0.2876], ["O", "8j", 0.1511, 0.321, 0.6163], ["O", "8j", 0.1715, 0.1799, 0.2733]], "relaxed_in": "r²SCAN", "starting_structure": "a calculated one from the Materials Project"}, "ground_state": {"method": "r²SCAN", "program": "dft", "energy_above_hull_meV_per_atom": 0, "magnetic_order": "none"}, "notes_on_the_results": {"notes": ["The bands are r²SCAN's, corrected by a fit to HSE06's own levels at 36 k-points. Near the edges the fit misses a point that is left out of it by about 1 meV, on average.", "The bands have a gap of 6.48 eV, against a gap of 5.31 eV in r²SCAN with spin–orbit coupling.", "Within 0.3 eV of their bottom, the conduction bands have minima at Γ (one valley).", "A null Seebeck coefficient at one doping is where the Fermi level would lie over 0.5 eV beyond the gap, which wasn't calculated."]}, "run_times": {"this_property": ["r²SCAN+SOC single point with band energies, 5 runs (34 atoms, 36 k-points): from 16 s (bands at 4 k-points) to 72 s (bands at 74 k-points) on 16 vCPUs, summing to 3.6 min.", "Gaussian-process model of a hybrid's correction to the bands, 3 runs: 1 to 2 s each on 4 vCPUs (Intel Xeon), summing to 4 s.", "HSE06+SOC single point with band energies, 4 runs (34 atoms, 15 k-points, light settings): from 60 s (bands at 6 k-points) to 1.7 min (bands at 9 k-points) on 32 vCPUs (AMD EPYC), summing to 5.3 min.", "BoltzTraP2, band interpolation and Boltzmann transport (34 atoms, 10 bands, 93 irreducible k-points): 4 s on 4 vCPUs (Intel Xeon).", "BoltzTraP2, band interpolation and search for valleys (34 atoms, 10 bands, 93 irreducible k-points): 2 s on 4 vCPUs (Intel Xeon).", "Together these used 3.8 vCPU-hours."]}}